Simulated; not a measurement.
{"formula": "V6CrFe5", "space_group": "Immm", "property": "relaxed structure and formation energy", "method": {"name": "r²SCAN", "program": "dft", "known_error": "On magnetic metals in our tests, it missed measured formation enthalpies by 0.08 eV per atom and volumes by 2% on average. Its competing phases and elements may have used any of our builds. Put on one zero, their energies agreed within 0.13 meV per atom in nine of ten, but about one magnetic run in fifty ended in another state."}, "notes": ["A learned potential took the relaxation's first steps, and DFT finished it. No distortion of lower symmetry was looked for, except any that an order of spins or orbitals brings, so the crystal may be unstable against one.", "The hull is built from a list of measured and predicted phases of these elements, in the same method. Most of those were relaxed by a learned potential and then loosely by DFT, which in a few left the potential's cell as it was.", "In our tests the cohesive energies of 22 transition metals missed by 0.4 eV per atom on average, and a compound carries its elements' errors in proportion.", "The states at the Fermi level are averaged over about 0.1 eV.", "A label such as V1 counts that element's sites, in the structure's order.", "The formation energy is relative to bcc V, antiferromagnetic bcc Cr and ferromagnetic bcc Fe.", "Our list of phases has no other structure of this formula, so none was compared.", "r²SCAN puts the magnetic metals Cr, Fe and Co too low in energy beside many of their compounds, so one that has been made can seem unstable, most of all where that element is among its competing phases. In our tests, the formation energies of CoSb, Co₂P, Zr₂Co, HfCo₂, FeGe, FeSi and Cr₃Si lay about 0.1 to 0.2 eV per atom above measured ones, but those of Pt's alloys with Cr or Fe (CrPt₃, FePt, FePt₃ and Fe₃Pt) lay about as far below.", "r²SCAN can give a metal moments that are too large, or that the real one lacks, and can choose the wrong order."], "values": {"formation_energy_eV_per_atom": -0.065, "energy_above_hull_meV_per_atom": 32, "cohesive_energy_eV_per_atom": 4.64, "band_gap_eV": 0.0, "states_at_fermi_level_per_eV_per_atom": 0.66, "unenhanced_sommerfeld_coefficient_mJ_per_K2_per_mol_of_atoms": 1.55, "density_g_per_cm3": 6.89, "volume_Å3_per_atom": 12.79, "magnetic_order": "ferrimagnetic", "kind_of_order_is_decided_in_this_method": true, "net_moment_μB_per_formula_unit": 3.47, "dimensions_of_bonding": 3, "is_polar": false, "nearest_neighbours_Å": {"V–Fe": 2.54, "V–Cr": 2.55}, "neighbours": {"V1": "6 Fe (2 at 2.54, 2 at 2.55 and 2 at 2.56 Å), 2 Cr at 2.55 Å and 6 V (1 at 2.93 and 5 at 2.95 Å)", "V2": "7 Fe (1 at 2.54, 4 at 2.55 and 2 at 2.56 Å), 1 Cr at 2.56 Å and 6 V (4 at 2.94 and 2 at 2.95 Å)", "Cr": "8 V (4 at 2.55 and 4 at 2.56 Å) and 6 Fe at 2.94 Å", "Fe1": "8 V (4 at 2.55 and 4 at 2.56 Å), 2 Cr at 2.94 Å and 4 Fe at 2.96 Å", "Fe2": "8 V (2 at 2.54, 4 at 2.55 and 2 at 2.56 Å), 2 Cr at 2.94 Å and 4 Fe (2 at 2.94 and 2 at 2.95 Å)", "Fe3": "8 V (2 at 2.54, 4 at 2.55 and 2 at 2.56 Å) and 6 Fe (2 at 2.94, 2 at 2.95 and 2 at 2.96 Å)"}, "lowest_mixture_of_other_formulas": [{"formula": "V3Fe", "space_group": "P4/mmm", "share_of_atoms": 0.467, "formation_energy_eV_per_atom": -0.085, "structure_is_by_analogy": true}, {"formula": "VFe2", "space_group": "I4/mmm", "share_of_atoms": 0.45, "formation_energy_eV_per_atom": -0.127, "structure_is_by_analogy": true}, {"formula": "Cr", "share_of_atoms": 0.083}], "energy_above_that_mixture_meV_per_atom": 32}, "structure": {"cell": {"a": 4.171, "b": 5.882, "c": 12.512}, "sites": [["V", "4g", 0, 0.2506, 0], ["V", "8l", 0, 0.2499, 0.3329], ["Cr", "2b", 0, 0.5, 0.5], ["Fe", "2c", 0.5, 0.5, 0], ["Fe", "4i", 0, 0, 0.1653], ["Fe", "4j", 0.5, 0, 0.3326]], "relaxed_in": "r²SCAN", "before_relaxation": {"source": "a calculated one from the Alexandria database", "space_group": "Immm", "cell": {"a": 4.072, "b": 5.76, "c": 12.204}, "sites": [["V", "4g", 0, 0.2493, 0], ["V", "8l", 0, 0.2504, 0.3342], ["Cr", "2b", 0, 0.5, 0.5], ["Fe", "2c", 0.5, 0.5, 0], ["Fe", "4i", 0, 0, 0.1678], ["Fe", "4j", 0.5, 0, 0.3321]]}}, "run_times": {"relaxation_and_ground_state": ["The learned potential PET-OMat, first guess at the structure, which DFT may not use (12 atoms): 8 s on 4 vCPUs (AMD EPYC).", "r²SCAN single point (12 atoms, 64 k-points, spin-polarised): 37 s on 4 vCPUs (AMD EPYC).", "r²SCAN single point (12 atoms, 243 k-points, spin-polarised, light settings): 28 s on 16 vCPUs (AMD EPYC).", "r²SCAN relaxation, 3 runs (spin-polarised): from 24 s (12 atoms, 243 k-points, 8 steps) to 72 s (24 atoms, 324 k-points, 4 steps) on 16 vCPUs (AMD EPYC), summing to 2.5 min.", "r²SCAN single point (12 atoms, 320 k-points, light settings): 14 s on 4 vCPUs (AMD EPYC).", "r²SCAN single point, 74 runs (spin-polarised): from 8 s (12 atoms, 320 k-points, light settings) to 52 s (24 atoms, 324 k-points) on 16 vCPUs (AMD EPYC), summing to 29 min.", "r²SCAN single point with band energies (12 atoms, 560 k-points, bands at 249 k-points, spin-polarised): 36 s on 16 vCPUs (AMD EPYC).", "Together these used 8.7 vCPU-hours."]}}